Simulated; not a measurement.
{"formula": "Ca2Cu5Zn4", "space_group": "Fmmm", "property": "plasma frequency and Fermi velocity", "method": {"name": "r²SCAN", "program": "The DFT code and BoltzTraP2 26.3.1", "known_error": "In our tests on 28 metals, its plasma frequencies missed the measured ones by 13% in the median and were mostly too high, most of all in the magnets Fe and FeSn, at 1.7 and 2.6 times the measured."}, "notes": ["BoltzTraP2 interpolated the bands from 1272 irreducible k-points. The sums over the Fermi surface are at 300 K, without spin–orbit coupling. The plasma frequency is Drude's, unscreened. All electrons are taken to have one mean free path λ, which isn't calculated. Correlations that make electrons heavier are left out."], "structure": {"cell": {"a": 5.283, "b": 8.974, "c": 15.463}, "sites": [["Ca", "8i", 0, 0, 0.3637], ["Cu", "4a", 0, 0, 0], ["Cu", "8e", 0.25, 0.25, 0], ["Cu", "8f", 0.25, 0.25, 0.25], ["Zn", "16m", 0, 0.1602, 0.1278]], "relaxed_in": "r²SCAN", "starting_structure": "a calculated one from the Alexandria database"}, "values": {"plasma_frequency_eV": 5.13, "rms_fermi_velocity_1e5_m_per_s": 6.37, "resistivity_times_mean_free_path_1e-16_ohm_m2": 13.4, "lowest_plasma_frequency_eV": 4.65, "highest_plasma_frequency_eV": 5.94, "resistivity_times_mean_free_path_along_best_axis_1e-16_ohm_m2": 10.4, "resistivity_times_mean_free_path_along_worst_axis_1e-16_ohm_m2": 16.0}, "ground_state": {"method": "r²SCAN", "program": "dft", "energy_above_hull_meV_per_atom": 48, "magnetic_order": "none"}, "notes_on_the_results": {"notes": ["The plasma frequency is 5.94 eV along c, 4.68 along b and 4.65 along a, with a root mean square of 5.13. On their own k-mesh, these sums have 0.41 states per eV and atom at the Fermi level.", "The resistivity times λ is 10.4 × 10⁻¹⁶ Ω m² along c, 15.3 along a and 16.0 along b, with a harmonic mean of 13.4."]}, "run_times": {"this_property": ["r²SCAN single point with band energies, 8 runs (11 atoms, 288 k-points): from 18 s (bands at 80 k-points) to 51 s (bands at 636 k-points) on 16 vCPUs (Intel Xeon), summing to 4.6 min.", "BoltzTraP2, band interpolation and Boltzmann transport, 4 runs (11 atoms, 5 bands): from 6 s (80 irreducible k-points) to 13 s (1,272 irreducible k-points) on 4 vCPUs (AMD EPYC), summing to 33 s.", "Together these used 76 vCPU-minutes."]}}